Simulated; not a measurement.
{"formula": "ScZnIn", "space_group": "Imm2", "property": "orbital make-up of the electronic states", "method": {"name": "r²SCAN, with Löwdin's projections of the states", "program": "our DFT code", "known_error": "In our tests on 61 crystals, our DFT code and VASP agreed within 0.05 eV on a centre and 1 point on a share nine times in ten, but another choice of orbitals often changes a share by 10 to 60% of itself, and typically moves a centre by 0.1 eV, or by 0.3 for an early metal's d and 0.7 for a metal's p."}, "notes": ["Our DFT code projects the states on free atoms' orbitals, made orthogonal by Löwdin's method, and our own script averages over energy, so counts and shares are approximate.", "A shell's centre is the mean energy of the middle 80% of its filled states, over all its element's atoms, and its marks are the means around their 10% and 90% points. Its count includes its share of the bonds, so a formally empty shell has one too.", "In our tests against measurement (in arXiv:1505.05245 and arXiv:2007.11150), r²SCAN put the d states of Zn and Cd 1.6 to 3.2 eV too high.", "Energies are from the Fermi level, and states are counted down to −17 eV. A shell may have gaps between its marks, so its centre is a mean and needn't be a level. Weight in a distant band can pull a mark far out, and the centre too.", "Densities of states are of both spins, and are converged to about 5%, except beside narrow peaks and in dips. Those at the Fermi level are averaged over about 0.1 eV, so beside a steep edge they take in its tail.", "The rest of the states lies in shells that aren't named, such as most elements' outer s, or in no orbital, as between the atoms. Most metals' empty p shells aren't projected on, so their neighbours' counts and shares take in part of that weight.", "The d shell of Sc is wide enough to take in part of the neighbours' states, so its weight in the filled states and at the Fermi level can be too high.", "These states are calculated without spin–orbit coupling, which would split In 5p."], "caution": "The crystal's structure or ground state is in some doubt; see the notes after the results.", "values": {"filled_shells": {"Sc 3d": {"electrons_per_atom": 2.0, "centre_eV": -1.62, "lower_mark_eV": -5.3, "upper_mark_eV": -0.2}, "Zn 3d": {"electrons_per_atom": 9.9, "centre_eV": -7.61, "lower_mark_eV": -7.8, "upper_mark_eV": -7.4}, "In 5s": {"electrons_per_atom": 1.3, "centre_eV": -6.28, "lower_mark_eV": -8.6, "upper_mark_eV": -2.8}, "In 5p": {"electrons_per_atom": 3.0, "centre_eV": -2.76, "lower_mark_eV": -6.5, "upper_mark_eV": -0.9}}, "states_at_the_fermi_level_per_eV_per_atom": 0.49, "mean_states_per_eV_per_atom_in_ranges_from_the_fermi_level": {"−1.5 to 0 eV": 0.5, "−0.3 to 0 eV": 0.47, "0 to 0.3 eV": 0.56, "0 to 1.5 eV": 0.55}, "shares_at_the_fermi_level_percent": {"Sc 3d": 70, "In 5p": 13, "Zn 3d": 1, "In 5s": 1, "the rest": 15}, "states_at_the_fermi_level_per_eV_per_atom_of_its_element": {"Sc 3d": 1.03, "Zn 3d": 0.012, "In 5s": 0.01, "In 5p": 0.19}}, "structure": {"cell": {"a": 4.531, "b": 6.728, "c": 7.889}, "sites": [["Sc", "2a", 0, 0, 0], ["Sc", "2b", 0, 0.5, 0.0076], ["Zn", "4d", 0, 0.2048, 0.6718], ["In", "4d", 0, 0.2343, 0.3361]], "relaxed_in": "r²SCAN", "starting_structure": "a calculated one from the Open Quantum Materials Database"}, "ground_state": {"method": "r²SCAN", "program": "our DFT code", "energy_above_hull_meV_per_atom": 42, "magnetic_order": "ferromagnetic", "kind_of_order_is_decided_in_this_method": false}, "notes_on_the_results": {"notes": ["Within 1.5 eV of the Fermi level the density of states, per eV and atom and averaged over about 0.1 eV, is highest (1.24) at the upper end of that range. Within 1.5 eV of the Fermi level it is lowest (0.31) at +0.65 eV.", "The remaining notes are on the crystal's structure and ground state.", "The crystal lies 42 meV per atom above another structure of this formula, one from OQMD in space group P6_3mc.", "The magnetic order is undecided, since the lowest states are too close to rank with confidence. DFT often gives a metal weak moments that the real one lacks, so this one's may not be real."]}, "run_times": {"this_property": ["Our DFT code, r²SCAN single point with density of states, 2 runs (6 atoms, 17×17×17 k-mesh for the density of states, spin-polarised): 2.6 min (9×9×9 k-mesh) and 3.2 min (14×14×14 k-mesh) on 16 vCPUs (Intel Xeon)."]}}